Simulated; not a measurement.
{"formula": "TlEuBr3", "space_group": "Cmcm", "property": "relaxed structure and formation energy", "method": {"name": "r²SCAN+rVV10", "program": "our DFT code"}, "notes": ["A learned potential took the relaxation's first steps, and DFT finished it. No distortion of lower symmetry was looked for, except any that an order of spins or orbitals brings, so the crystal may be unstable against one.", "The values with spin–orbit coupling rest on a further run, with no atom moved and the spins started along c. All the others leave it out. In our tests on six compounds, our DFT code and VASP differed by 0.01 eV per atom on average in the coupling's effect on the formation energy.", "The hull is built from a list of measured and predicted phases of these elements, in the same method. Most of those were relaxed by a learned potential and then loosely by DFT, which in a few left the potential's cell as it was.", "Without spin–orbit coupling, which lowers free atoms of Tl, Pb, Bi and Po, the cohesive energy is too high.", "A label such as Br1 counts that element's sites, in the structure's order.", "Our list of phases has no other structure of this formula, so none was compared.", "r²SCAN can make the volume of a compound of divalent Eu 5% too small.", "Its two gaps alone don't show whether spin–orbit coupling has inverted the bands.", "With spin–orbit coupling a gap in r²SCAN+rVV10 is usually too narrow, unless the bands are inverted, so it needn't be nearer the real one than the gap without.", "r²SCAN+rVV10 can choose the wrong magnetic order, or give one to a crystal that really has none."], "caution": "Some of these results are doubtful; see the notes after them.", "values": {"formation_energy_eV_per_atom": -1.765, "energy_above_hull_meV_per_atom": 32, "cohesive_energy_eV_per_atom": 3.6, "band_gap_eV": 0.64, "gap_is_direct": true, "least_direct_gap_eV": 0.64, "density_g_per_cm3": 5.84, "volume_Å3_per_atom": 33.9, "magnetic_order": "ferromagnetic", "kind_of_order_is_decided_in_this_method": false, "net_moment_μB_per_formula_unit": 7.0, "formation_energy_with_spin_orbit_eV_per_atom": -1.724, "band_gap_with_spin_orbit_eV": 0.22, "dimensions_of_bonding": 3, "is_polar": false, "nearest_neighbours_Å": {"Eu–Br": 2.97, "Tl–Br": 3.26}, "neighbours": {"Tl": "8 Br (2 at 3.26, 4 at 3.44 and 2 at 3.70 Å)", "Eu": "6 Br (2 at 2.97 and 4 at 3.01 Å) [EuBr₆ octahedron, angles 86 to 94°]", "Br1": "2 Eu at 2.97 Å and 2 Tl at 3.26 Å", "Br2": "2 Eu at 3.01 Å (94° apart) and 3 Tl (2 at 3.44 and 1 at 3.70 Å)"}, "lowest_mixture_of_other_formulas": [{"formula": "TlEu2Br5", "space_group": "P2_1/c", "share_of_atoms": 0.8, "formation_energy_eV_per_atom": -2.007, "structure_is_by_analogy": true}, {"formula": "TlBr", "space_group": "Pm-3m", "share_of_atoms": 0.2, "formation_energy_eV_per_atom": -0.954, "structure_is_from": "the Materials Project"}], "energy_above_that_mixture_meV_per_atom": 32}, "structure": {"cell": {"a": 4.388, "b": 13.955, "c": 11.072}, "sites": [["Tl", "4c", 0, 0.2509, 0.25], ["Eu", "4a", 0, 0, 0], ["Br", "4c", 0, 0.9233, 0.25], ["Br", "8f", 0, 0.359, 0.5549]], "relaxed_in": "r²SCAN+rVV10", "before_relaxation": {"source": "a calculated one, made by putting other elements into a structure from the Materials Project or the Crystallography Open Database and relaxing it with the learned potential PET-OMat", "space_group": "Cmcm", "cell": {"a": 4.449, "b": 14.641, "c": 11.253}, "sites": [["Tl", "4c", 0, 0.2569, 0.25], ["Eu", "4a", 0, 0, 0], ["Br", "4c", 0, 0.923, 0.25], ["Br", "8f", 0, 0.3643, 0.5541]]}}, "notes_on_the_results": {"notes": ["Through its 8 Br, Tl shares faces with 2 Tl, edges with 4 Tl and 6 Eu, and corners with 4 Eu. Through its 6 Br, Eu shares edges with 6 Tl and 2 Eu, and corners with 4 Tl and 2 Eu (Eu–Br–Eu 138°).", "The formation energy is relative to hcp Tl, distorted bcc Eu (antiferromagnetic in r²SCAN+rVV10) and solid Br₂.", "The relaxed crystal is itself among the listed phases, one built by analogy with a form of TlCaBr₃.", "The magnetic order is undecided, since the lowest states are too close to rank with confidence.", "The gap depends on the order: in r²SCAN+rVV10 and on the same k-points, another state, with opposed spins and no net moment, has a gap that is 0.09 eV wider.", "The band gap is direct, at the zone-boundary point k = (0, 1, 0). Both edges of the gap belong to the majority spin. The valence bands are as high at Γ, to within 0.01 eV. r²SCAN puts europium's filled 4f states too high, so the real gap may be much wider than r²SCAN's. Here k is in the reciprocal axes of the conventional cell."], "on_the_method": {"known_error": "On compounds with a large volume per atom in our tests, it missed measured formation enthalpies by 0.06 eV per atom and volumes by 1.7% on average. Its competing phases and elements may have used any of our builds. Put on one zero, their energies agreed within 0.13 meV per atom in nine of ten, but about one magnetic run in fifty ended in another state."}}, "run_times": {"relaxation_and_ground_state": ["Our DFT code, r²SCAN+rVV10 single point, 4 runs (10 atoms, spin-polarised): from 9 s (24 k-points) to 25 s (48 k-points, light settings) on 4 vCPUs (AMD EPYC), summing to 68 s.", "Our DFT code, r²SCAN+rVV10 single point, 8 runs (spin-polarised): from 6 s to 18 s (both of those: 20 atoms, 24 k-points, light settings) on 16 vCPUs, summing to 78 s.", "Our DFT code, r²SCAN+rVV10 relaxation, 5 runs (spin-polarised): from 11 s (10 atoms, 108 k-points, 2 steps) to 25 s (20 atoms, 80 k-points, 2 steps) on 16 vCPUs, summing to 90 s.", "Our DFT code, r²SCAN+rVV10 single point with band energies, 3 runs (10 atoms, spin-polarised): from 8 s (48 k-points, bands at 11 k-points) to 33 s (160 k-points, bands at 71 k-points) on 16 vCPUs (Intel Xeon), summing to 56 s.", "Our DFT code, r²SCAN+rVV10+SOC single point with band energies, 2 runs (10 atoms, 48 k-points): 15 s (with a search for the band edges over many further k-points) and 22 s (bands at 11 k-points) on 16 vCPUs.", "Together these used 74 vCPU-minutes."]}}